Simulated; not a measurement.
{"formula": "Y2AgSn", "space_group": "Amm2", "property": "optical response and colour of a metal", "method": {"name": "r²SCAN", "program": "dft", "known_error": "In our tests on 21 metals, its reflectance near 633 nm missed the measured one by 4 percentage points in the median, but by 19 to 28 in copper, TiN and AuAl₂, and in an earlier test by 38 in VN."}, "notes": ["The spectrum is that of independent particles, without local fields or spin–orbit coupling. The free electrons' damping isn't calculated, but taken as 0.1 eV. The transitions between bands are smeared by 0.1 eV, and their lifetimes, which would smooth peaks and dips, are left out.", "A reflectance is a flat surface's at normal incidence, and the colour is that of its mirror reflection in daylight. They and ε are means over polarisations. The film is free-standing and has that mean ε, and the sunlight is AM1.5G. The sphere is far smaller than the wavelength, and a value for a range is a mean over photon energy.", "r²SCAN puts the filled d bands of Ag too high, so any transitions from them begin too low, in a true metal by some tenths of an eV.", "The lowest plasmon is taken as the first energy at which ε₁ rises through zero with an ε₂ under 2, or under 5 if that zero is sharp. The strongest peak of energy loss can lie far higher. Over 8 eV ε₁ often grazes zero, so the plasmon can be many eV wide, and another zero could have counted. Its energy hasn't been tested against measurement."], "values": {"unscreened_plasma_energy_of_free_electrons_eV": 2.64, "least_unscreened_plasma_energy_over_polarisations_eV": 1.95, "polarisation_of_plasmon_and_onset": "along b", "lowest_plasmon_eV": 12.59, "interband_onset_eV": null, "reflectance_percent": {"450 nm": 39, "550 nm": 49, "633 nm": 51, "650 nm": 51}, "permittivity_at_633_nm": {"ε1": -0.98, "ε2": 15}, "interband_ε2": {"0.5 eV": 37, "0.75 eV": 22, "1 eV": 23, "1.25 eV": 25, "1.5 eV": 17, "2 eV": 15, "3 eV": 7.8, "5 eV": 9.6}, "plasmonic_quality_−ε1/ε2_at_633_nm": 0.06, "colour_CIELAB": {"L*": 74, "a*": -1, "b*": 11, "C*": 11}, "sunlight_absorbed_by_an_opaque_piece_percent": 50, "daylight_through_a_10_nm_film_percent": 36, "width_of_hyperbolic_range_eV": 0.0, "absorption_of_a_small_sphere_in_water_um2_per_um3": {"400 to 700 nm": 23, "700 to 1350 nm": 6.7}, "mean_interband_ε2_from_800_to_2500_nm": 23}, "structure": {"cell": {"a": 4.445, "b": 4.228, "c": 11.323}, "sites": [["Y", "2a", 0, 0, 0], ["Y", "2b", 0.5, 0, 0.2795], ["Ag", "2a", 0, 0, 0.7253], ["Sn", "2b", 0.5, 0, 0.5594]], "relaxed_in": "r²SCAN", "starting_structure": "a guess, made by putting other elements into a known structure and scaling its cell"}, "ground_state": {"method": "r²SCAN", "program": "dft", "energy_above_hull_meV_per_atom": 68, "magnetic_order": "none"}, "notes_on_the_results": {"notes": ["The free electrons' plasma energy is 2.64 eV (2.1 along a, 3.6 along b and 2.0 along c). The plasmon is given for light polarised along b, where the crystal conducts best. That polarisation's ε₁ first rises through zero at 1.03 eV, but with an ε₂ of 15 that is too damped to count as a plasmon. The lowest zero that is sharp, or has little loss, is the plasmon at 12.59 eV.", "Up to 8 eV, the mean ε₂ of the transitions between bands has a local peak of 10 at 4.8 eV. For light polarised along b, the ε₂ of the transitions between bands is already over 1 at 0.3 eV, the lowest energy that is looked at, so no onset is given. A clear window, in which it stays under 1 just above the plasmon, is looked for only where the plasmon lies under 5 eV.", "At 633 nm, depending on the polarisation, it reflects 48% along a, 50% along b and 54% along c, a contrast of 6 points.", "The absorption of a small sphere of it in water has no strong, clear peak between 0.5 and 5 eV, but rises to 48 μm² per μm³ by 5 eV. The sphere's plasmon needs ε₁ near −3.5 and a small ε₂.", "From 2.01 eV to 2.90 eV, ε₁ is negative for one polarisation and positive for another, and that is the widest of several such stretches. But to count as hyperbolic it has to be larger in size than ε₂ in both, and no such range is 0.05 eV wide. Within that stretch it comes nearest at 2.51 eV, where ε is 2.6 + 8.8i along a, 0.47 + 8.1i along b and −2.2 + 7.7i along c."]}, "run_times": {"this_property": ["r²SCAN single point with independent-particle optics (4 atoms, 560 k-points, 140-point k-mesh for the optics, 69 bands, k·p interpolation between the k-points): 41 s on 4 vCPUs (AMD EPYC)."]}}